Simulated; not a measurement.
{"formula": "Cu2HgSiS4", "space_group": "Pmn2_1", "property": "point defect", "of": {"defect": "F on S's site", "site": ["S", "4b", 0.2228, 0.8407, 0.1362]}, "method": {"name": "HSE06 supercell at one k-point, with the atoms held where r²SCAN left them after a search in PBEsol, and corrected for its size", "program": "VASP 6.6.1, with our DFT code for the band gap and the permittivities, and pydefect 0.10.1 for the correction", "known_error": "Twenty donors' levels were 0.13 eV from measured ones on average, but the eight deeper than 0.1 eV were 0.3 off and the worst 1.2."}, "notes": ["Only the nearest neighbours are listed, so longer bonds may be left out.", "The remaining notes are on the crystal's structure and ground state.", "r²SCAN puts Cu's and Ag's filled d levels too high, so such a compound's gap is typically 0.6 to 1.1 eV too narrow, and can close."], "caution": "Some of these results are doubtful; see the notes after them.", "structure": {"cell": {"a": 7.609, "b": 6.447, "c": 6.266}, "sites": [["Cu", "4b", 0.2489, 0.1734, 0], ["Hg", "2a", 0, 0.3478, 0.4948], ["Si", "2a", 0, 0.6813, 0.0055], ["S", "2a", 0, 0.3576, 0.0893], ["S", "2a", 0, 0.7116, 0.6647], ["S", "4b", 0.2228, 0.8407, 0.1362]], "relaxed_in": "r²SCAN", "starting_structure": "a calculated one from the Materials Project"}, "values": {"host_band_gap_eV": 1.64, "stable_charges": [1, -1], "further_charges_may_be_stable": true, "transition_levels": [{"charges": "+1/-1", "above_valence_band_eV": 1.52, "below_conduction_band_eV": 0.11}]}, "ground_state": {"method": "r²SCAN", "program": "our DFT code", "energy_above_hull_meV_per_atom": 0, "magnetic_order": "none"}, "notes_on_the_results": {"notes": ["Charges from +1 to −1 were calculated, in a supercell of 64 atoms whose images lie 11.8 Å apart. There, at one mean-value k-point, away from Γ, VASP relaxed eleven defect structures with PBEsol, and then, with r²SCAN, the best at each charge that the defect held. A relaxation stops, often at its first step in the second functional, once it is predicted to gain under 4 meV more in the first or 8 meV in the second, and that gain is counted. One that runs out of steps may have up to 50 meV left. The size correction (after Kumagai and Oba) uses a static permittivity of 10.2 to 15.0 by axis. Of three sites it is on the one that is lowest at a charge of +1, by 0.15 and 0.31 eV in PBEsol. Its other charges were started only there, and on another site its levels may differ.", "VASP then ran HSE06 on two of the defect's structures and on the perfect cell, with the atoms held. Those are the states that were stable in r²SCAN or might become so, and the hybrid hasn't tested any other charge. The valence-band top is the perfect cell's highest level, moved by r²SCAN's step from its k-point to the true top, and the gap of 1.6 eV is HSE06's by our DFT code. These values leave out spin–orbit coupling, which hardly changes the ground state's gap.", "As the Fermi level rises through the gap, the defect's charge goes from +1 to −1. (+1/−1) lies 1.52 eV above the valence-band top and 0.11 eV below the conduction-band bottom. It takes more than one electron at once, but there the charge 0 lies 0.09 eV higher by a hydrogen-like estimate, so near that a negative U isn't shown.", "Counting from the valence-band top, the study from r²SCAN's energies, in the same gap, has (+1/−1) at 1.42 eV.", "At a charge of +1, it has 1 Si at 1.62 Å, where S had 1 Si at 2.15 Å, 2 Cu at 2.30 Å and 1 Hg at 2.59 Å, and lies 0.6 Å off the site. At a charge of −1, it has 1 Si at 1.69 Å and 1 Hg at 2.79 Å, where S had 1 Si at 2.15 Å, 2 Cu at 2.30 Å and 1 Hg at 2.59 Å, and lies 1.1 Å off the site, and one Hg atom has moved 1.0 Å towards the defect's site.", "The level (+1/−1) lies so near the conduction-band bottom that the charge −1 may not be stable."]}, "run_times": {"this_property": ["Our DFT code, r²SCAN single point (16 atoms, 36 k-points): 13 s on 4 vCPUs (AMD EPYC).", "Our DFT code, HSE06 single point with band energies (16 atoms, 54 k-points, bands at 2 k-points): 2.4 min on 16 vCPUs (AMD EPYC).", "Our DFT code, r²SCAN single point with band energies (16 atoms, 64 k-points, bands at 4 k-points): 13 s on 4 vCPUs (AMD EPYC).", "Our DFT code, r²SCAN DFPT Γ-point phonons, permittivity and Born charges with their ground state (16 atoms, 120 k-points, 504-point k-mesh for the density and further k-points of its own for the field's response): 3.1 min on 16 vCPUs (AMD EPYC).", "pydefect, finite-size charge corrections, 13 runs: 2 to 3 s each on 4 vCPUs, summing to 27 s.", "Its runs, timed or not, include those on the perfect crystal, and the semilocal search for the defect's structures."]}}